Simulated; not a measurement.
{"conductor": "Ru (hcp)", "boundary": "(10-13)[1-210] symmetric tilt boundary", "disorientation_deg": 62, "guest": "O", "series": ["The resistance that guests add to the (10-13)[1-210] symmetric tilt boundary of Ru (hcp)", "The resistance that O adds to conductors' grain boundaries"], "method": "Landauer transmission at zero bias between two semi-infinite perfect crystals, from plane-wave PAW DFT in our DFT code, in r²SCAN, PBEsol and LAK (the meta-GGA of Lebeda, Aschebrock and Kümmel), all on one structure. The junction's potential comes from a slab of 79 atoms, with about 15 Å or more of each crystal, k-points that span 38 Å or more, a Gaussian smearing of 0.1 eV and no search for lower electronic states. Each crystal's potential comes from a bulk run of its own. The plane waves fade out smoothly around 540 eV in r²SCAN, 510 eV in PBEsol and 570 eV in LAK. The conductance per area, G, is averaged over the electrons' energies at 300 K, with the atoms at rest, and is summed over 1,007 inequivalent k-points in r²SCAN, which the program refined. With G₁ and G₂ the perfect crystals' ballistic conductances, the specific resistance is 1/G − (1/G₁ + 1/G₂)/2, a formula that takes the arriving electrons' directions to be randomised. 1 fΩ m² is 10⁻¹⁵ Ω m². Those sizes and methods are of the cell with 4.5 guests per nm². The clean boundary has the same cutoffs, in its own repeat.", "structure_found_by": "The clean boundary is flat, ordered and at 0 K. 1,768 trials on interatomic potentials, ranked by the learned potential PET-MAD, proposed its forms. r²SCAN relaxed the best in a periodic bicrystal, whose boundaries are about 13 Å apart, and this is the lowest that ended soundly, or the simplest that ties with it. It was then set between two perfect crystals at r²SCAN's lattice, which were held at the offset of that bicrystal's grains, and r²SCAN relaxed the 18 Å between them again, in a slab with about 7 Å or more of each. At 1.5 guests per nm², a learned potential proposed the guest's sites, r²SCAN relaxed 18 of them, and the lowest sound one was taken. Each denser cell starts from that site in a smaller repeat, with no new search, so it needn't be the lowest form at its coverage, and whether it would form wasn't calculated. Every cell was relaxed as a bicrystal with guests at one of its two boundaries, whose grains could part and slide, and then between perfect crystals as the clean one was. The guests are an ordered array, and not a random one. The dilute guest had no moment over 0.1 μB, so no cell has spin.", "tests": "On 15 ordered grain boundaries in 11 conductors, 25 Å of each crystal in the slab changed the resistance by at most 0.5%. Relaxing a region about 10 Å thicker around each of those boundaries changed its resistance by at most 2%. As a second code, SIESTA with TBtrans repeated 200 of our smaller ordered boundaries in PBEsol, on the same structures and by the same formula. Of those, 95 had a guest, and 183 were drawn at random. It gave no result on 2 more. Our DFT code's whole resistance differed from SIESTA's by a median 1.3%, and by at most 20%. In seven null tests, in which the guest was the host's own atom in a shaken supercell, the resistance came within 1.5% of the clean boundary's, and our margin for a real change is twice that. Without the refined run, what the guests add in the main method moved by a median 0.2% of the clean boundary's resistance, and by at most 3%, in 51 cells of 19 cases. A null test at copper's coherent twin was then 3.6% off, so without that run the margin is 7% at a boundary that reflects under a tenth.", "lab_check": "We found no usable measurement of what a known amount of an impurity adds to a boundary's resistance. On elemental metals' clean boundaries this method missed its lab check, as in earlier studies, since real polycrystals resisted up to several times as much.", "the_dilute_site": {"about": "In r²SCAN, PBEsol and RPBE, on r²SCAN's structures, scaled to each method's lattice, at a fixed length and at 0 K. A negative energy favours the boundary over the guest's lowest site in the bulk. In 20 tests, twice the area moved such an energy by about 0.04 eV on average (3 to 6% of the mean size), and by 0.2 eV at most. The lab check above isn't of these energies.", "sort": "an added atom", "distance_from_the_boundary's_plane_A": 0.0, "segregation_energy_eV": {"r²SCAN": -1.08, "PBEsol": -1.16, "RPBE": -0.97}}, "by_coverage": [{"guests_per_nm2": 1.5, "guests'_spacing_along_their_rows_and_between_those_A": [8.1, 8.2], "doubts": ["Some of these results are doubtful; see the notes after them."], "results": {"r²SCAN": {"specific_resistance_fOhm_m2": 0.376, "conductance_per_fOhm_m2": 1.06, "perfect_crystal's_ballistic_conductance_per_fOhm_m2": 1.76, "percent_of_channels_reflected": 39.9, "program's_estimate_of_the_k_sum's_error_in_the_conductance_percent": 0.8}, "PBEsol": {"specific_resistance_fOhm_m2": 0.377, "conductance_per_fOhm_m2": 1.055, "perfect_crystal's_ballistic_conductance_per_fOhm_m2": 1.75, "percent_of_channels_reflected": 39.7, "program's_estimate_of_the_k_sum's_error_in_the_conductance_percent": 0.8}, "LAK": {"specific_resistance_fOhm_m2": 0.379, "conductance_per_fOhm_m2": 1.06, "perfect_crystal's_ballistic_conductance_per_fOhm_m2": 1.77, "percent_of_channels_reflected": 40.2, "program's_estimate_of_the_k_sum's_error_in_the_conductance_percent": 0.7}}, "clean_boundary's_specific_resistance_fOhm_m2": {"r²SCAN": 0.318, "PBEsol": 0.32, "LAK": 0.319}, "added_resistance_fOhm_m2": {"r²SCAN": 0.058, "PBEsol": 0.056, "LAK": 0.06}, "added_as_percent_of_the_clean": {"r²SCAN": 18, "PBEsol": 18, "LAK": 19}, "agreement": "All 3 methods with a value have it raise the resistance, by 18% to 19%.", "in_r²SCAN": {"guest's_neighbours_within_1.25_times_its_shortest_bonds_A": {"Ru": [1.95, 2.0, 2.0, 2.0, 2.0]}, "widening_over_the_clean_boundary_A": 0.07, "grains'_slide_from_the_start_A": 0.0, "largest_change_in_a_distance_under_3.5_A_from_the_start_A": 0.01, "guest's_Bader_charge_e": -1.01}, "notes_on_the_results": {"doubts": ["In r²SCAN and PBEsol and LAK this cell or the clean one lacks the second, refined self-consistent run, so their difference is less sure.", "In the transmission's longer slab r²SCAN leaves a force of 0.16 eV/Å on a relaxed atom."]}}, {"guests_per_nm2": 2.25, "guests'_spacing_along_their_rows_and_between_those_A": [5.4, 8.2], "doubts": ["Some of these results are doubtful; see the notes after them."], "results": {"r²SCAN": {"specific_resistance_fOhm_m2": 0.417, "conductance_per_fOhm_m2": 1.014, "perfect_crystal's_ballistic_conductance_per_fOhm_m2": 1.76, "percent_of_channels_reflected": 42.3, "program's_estimate_of_the_k_sum's_error_in_the_conductance_percent": 0.9}, "PBEsol": {"specific_resistance_fOhm_m2": 0.417, "conductance_per_fOhm_m2": 1.011, "perfect_crystal's_ballistic_conductance_per_fOhm_m2": 1.75, "percent_of_channels_reflected": 42.1, "program's_estimate_of_the_k_sum's_error_in_the_conductance_percent": 1.0}, "LAK": {"specific_resistance_fOhm_m2": 0.423, "conductance_per_fOhm_m2": 1.01, "perfect_crystal's_ballistic_conductance_per_fOhm_m2": 1.76, "percent_of_channels_reflected": 42.7, "program's_estimate_of_the_k_sum's_error_in_the_conductance_percent": 0.9}}, "clean_boundary's_specific_resistance_fOhm_m2": {"r²SCAN": 0.318, "PBEsol": 0.32, "LAK": 0.319}, "added_resistance_fOhm_m2": {"r²SCAN": 0.099, "PBEsol": 0.096, "LAK": 0.104}, "added_as_percent_of_the_clean": {"r²SCAN": 31, "PBEsol": 30, "LAK": 33}, "agreement": "All 3 methods with a value have it raise the resistance, by 30% to 33%.", "in_r²SCAN": {"guest's_neighbours_within_1.25_times_its_shortest_bonds_A": {"Ru": [1.96, 2.0, 2.0, 2.0, 2.0]}, "widening_over_the_clean_boundary_A": 0.11, "grains'_slide_from_the_start_A": 0.0, "largest_change_in_a_distance_under_3.5_A_from_the_start_A": 0.06, "guest's_Bader_charge_e": -1.02}, "notes_on_the_results": {"doubts": ["In r²SCAN and PBEsol and LAK this cell or the clean one lacks the second, refined self-consistent run, so their difference is less sure.", "In the transmission's longer slab r²SCAN leaves a force of 0.15 eV/Å on a relaxed atom."]}}, {"guests_per_nm2": 4.5, "guests'_spacing_along_their_rows_and_between_those_A": [2.7, 8.2], "doubts": ["Some of these results are doubtful; see the notes after them."], "results": {"r²SCAN": {"specific_resistance_fOhm_m2": 0.59, "conductance_per_fOhm_m2": 0.8635, "perfect_crystal's_ballistic_conductance_per_fOhm_m2": 1.76, "percent_of_channels_reflected": 51.0, "program's_estimate_of_the_k_sum's_error_in_the_conductance_percent": 0.7}, "PBEsol": {"specific_resistance_fOhm_m2": 0.586, "conductance_per_fOhm_m2": 0.8639, "perfect_crystal's_ballistic_conductance_per_fOhm_m2": 1.75, "percent_of_channels_reflected": 50.6, "program's_estimate_of_the_k_sum's_error_in_the_conductance_percent": 0.7}, "LAK": {"specific_resistance_fOhm_m2": 0.601, "conductance_per_fOhm_m2": 0.8569, "perfect_crystal's_ballistic_conductance_per_fOhm_m2": 1.77, "percent_of_channels_reflected": 51.5, "program's_estimate_of_the_k_sum's_error_in_the_conductance_percent": 0.8}}, "clean_boundary's_specific_resistance_fOhm_m2": {"r²SCAN": 0.318, "PBEsol": 0.32, "LAK": 0.319}, "added_resistance_fOhm_m2": {"r²SCAN": 0.272, "PBEsol": 0.266, "LAK": 0.282}, "added_as_percent_of_the_clean": {"r²SCAN": 85, "PBEsol": 83, "LAK": 89}, "agreement": "All 3 methods with a value have it raise the resistance, by 83% to 89%.", "in_r²SCAN": {"guest's_neighbours_within_1.25_times_its_shortest_bonds_A": {"Ru": [1.93, 2.05, 2.05, 2.05, 2.05]}, "widening_over_the_clean_boundary_A": 0.28, "grains'_slide_from_the_start_A": 0.01, "largest_change_in_a_distance_under_3.5_A_from_the_start_A": 0.18, "guest's_Bader_charge_e": -1.03}, "notes_on_the_results": {"doubts": ["In r²SCAN and PBEsol and LAK this cell or the clean one lacks the second, refined self-consistent run, so their difference is less sure.", "In the transmission's longer slab r²SCAN leaves a force of 0.15 eV/Å on a relaxed atom."]}}], "the_boundary": {"about": "In r²SCAN, for the clean boundary in the periodic bicrystal. A bond joins atoms within 3.24 Å. An atom is disturbed if its neighbours lie, as a root mean square, over a tenth of the shortest bond from their places in either grain.", "lattice_constants_A": [2.704, 2.704, 4.262], "energy_J_m2": 0.772, "excess_volume_A3_per_A2": 0.11, "repeat's_area_A2": 22.2, "the_boundary's_plane_is": "a mirror", "disturbed_atoms_per_nm2": 18.0, "net_bonds_missing_per_nm2": 4.5, "shortest_distances_A": {"bicrystal": {"Ru–Ru": 2.51}, "bulk": {"Ru–Ru": 2.64}}}, "structure_at_4.5_guests_per_nm2": {"guest's_place_among_the_atoms_between_counted_from_0": 15, "repeat_in_the_plane_A": [[2.7041, 0.0, 0.0], [-1.3521, 8.2173, 0.0]], "lower_crystal": {"fills_the_heights_below_A": 4.306, "vectors_A": [[-2.7041, 0.0, 0.0], [1.3521, -8.2173, 0.0], [-1.3521, 2.0022, 1.2147]], "atoms_A": [["Ru", 0.676, 3.32, 5.015], ["Ru", 2.028, 2.882, 7.242]]}, "atoms_between_A": [["Ru", 0.676, 7.08, 4.817], ["Ru", 0.676, 3.305, 5.027], ["Ru", 0.676, 0.876, 6.023], ["Ru", -0.676, 5.315, 6.236], ["Ru", 2.028, 2.877, 7.234], ["Ru", 0.676, 7.324, 7.425], ["Ru", 0.676, 4.865, 8.467], ["Ru", 0.676, 1.095, 8.678], ["Ru", -0.676, 6.862, 9.639], ["Ru", 2.028, 3.101, 9.892], ["Ru", 2.028, 0.708, 10.883], ["Ru", 0.676, 5.092, 11.143], ["Ru", -0.676, 7.023, 12.136], ["Ru", 0.676, 2.761, 12.184], ["Ru", 2.028, 1.164, 13.62], ["O", 0.676, 7.447, 13.62], ["Ru", -0.676, 4.656, 13.621], ["Ru", 0.676, 2.762, 15.056], ["Ru", -0.676, 7.024, 15.103], ["Ru", 0.676, 5.092, 16.096], ["Ru", 2.028, 0.708, 16.358], ["Ru", 2.028, 3.102, 17.348], ["Ru", -0.676, 6.862, 17.601], ["Ru", 0.676, 1.096, 18.562], ["Ru", 0.676, 4.866, 18.773], ["Ru", 0.676, 7.325, 19.815], ["Ru", 2.028, 2.878, 20.006], ["Ru", -0.676, 5.315, 21.004], ["Ru", 0.676, 0.877, 21.217], ["Ru", 0.676, 3.306, 22.213], ["Ru", 0.676, 7.081, 22.422]], "upper_crystal": {"fills_the_heights_above_A": 22.934, "vectors_A": [[2.7041, 0.0, 0.0], [-1.3521, 8.2173, 0.0], [1.3521, -2.0022, 1.2147]], "atoms_A": [["Ru", 2.028, 2.883, 19.998], ["Ru", 0.676, 3.321, 22.225]]}}, "run_times": ["r²SCAN relaxation between two leads, in our DFT code (54 atoms): 9 s on one H200.", "r²SCAN relaxation of a bicrystal and its third vector, in our DFT code, 4 runs (88 to 133 atoms): 34 to 460 s each on 32 vCPUs (AMD EPYC, AMD EPYC 9755, Intel Xeon).", "r²SCAN relaxation between two leads, in our DFT code, 3 runs (55 to 163 atoms): 64 to 983 s each on 32 vCPUs (AMD EPYC, Intel Xeon).", "r²SCAN transmission in our DFT code, 4 runs (78 to 235 atoms): 51 to 271 s each on one H100.", "PBEsol transmission in our DFT code, 4 runs (78 to 235 atoms): 48 to 245 s each on one H100.", "LAK transmission in our DFT code, in which at least one calculation stopped for want of memory (235 atoms): 1,096 s on 32 vCPUs (AMD EPYC 9755).", "LAK transmission in our DFT code, 3 runs (79 to 235 atoms): 102 to 315 s each on one H100.", "LAK transmission in our DFT code (78 atoms): 797 s on 32 vCPUs (AMD EPYC 9755).", "r²SCAN relaxation of a bicrystal and its third vector, in our DFT code, 2 runs (44 to 45 atoms): 45 to 119 s each on 16 vCPUs (AMD EPYC, Intel Xeon)."]}